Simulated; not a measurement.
{"formula": "RbTiVS4", "space_group": "Cm", "property": "magnetic ground state among collinear orders", "method": {"name": "r²SCAN", "program": "dft", "known_error": "On insulators without a U in our tests, it told rightly whether a magnet has a net moment or is an antiferromagnet in 124 of 135, missed measured ordered moments by 0.4 μB on average, and gave an order to 9 of 22 that really have none. Its competing phases and elements may have used any of our builds. Put on one zero, their energies agreed within 0.13 meV per atom in nine of ten, but about one magnetic run in fifty ended in another state."}, "notes": ["The moments are spins alone, and a site's is that within a sphere whose radius is about 0.4 of its atom's shortest bond.", "A label such as S1 counts that element's sites, in the structure's order."], "caution": "Some of these results are doubtful; see the notes after them.", "structure": {"cell": {"a": 16.081, "b": 3.496, "c": 5.957, "beta": 97.03}, "sites": [["Rb", "2a", 0, 0, 0], ["Ti", "2a", 0.2498, 0, 0.4064], ["V", "2a", 0.7481, 0, 0.8889], ["S", "2a", 0.1599, 0, 0.6974], ["S", "2a", 0.3335, 0, 0.0848], ["S", "2a", 0.6638, 0, 0.2039], ["S", "2a", 0.8384, 0, 0.5855]], "relaxed_in": "r²SCAN", "starting_structure": "a calculated one, made by putting other elements into a structure from the Materials Project or the Crystallography Open Database and relaxing it with the learned potential PET-OMat"}, "values": {"magnetic_order": "antiferromagnetic", "kind_of_order_is_decided_in_this_method": true, "net_moment_μB_per_formula_unit": 0.0, "site_moments_μB": {"Ti": [0.05, -0.05], "V": [1.59, -1.59], "S1": [0.04, -0.04], "S2": [0.04, -0.04]}, "list_of_orders": [{"order": "the ground state's order (spins opposed in none of the V–V pairs at 3.50 Å, all at 5.97 Å and none at 8.21 Å)", "energy_meV_per_magnetic_atom": -6.0}, {"order": "spins opposed in none of the V–V pairs at 3.50 Å, all at 5.97 Å and half at 8.21 Å", "energy_meV_per_magnetic_atom": -6.0}, {"order": "spins opposed in none of the V–V pairs at 3.50 Å, all at 5.97 Å and all at 8.21 Å", "energy_meV_per_magnetic_atom": -5.9}, {"order": "spins opposed in none of the V–V pairs at 3.50 Å, half at 5.97 Å and all at 8.21 Å", "energy_meV_per_magnetic_atom": -3.0}, {"order": "parallel spins", "energy_meV_per_magnetic_atom": 0}, {"order": "spins opposed in all of the V–V pairs at 3.50 Å, none at 5.97 Å and half at 8.21 Å", "energy_meV_per_magnetic_atom": 37}]}, "ground_state": {"method": "r²SCAN", "program": "dft", "energy_above_hull_meV_per_atom": 17}, "notes_on_the_results": {"notes": ["By their coarse meshes of k-points, the list's energies can be several meV off.", "Spins are parallel out to 3.50 Å, and opposed in all of the V–V pairs at 5.96 Å and in all at 6.91 Å. The spins form alternating (001) layers, 5.9 Å apart.", "This is the lowest state found from 12 collinear starts. The list's distances and energies, per V, are from rougher runs with fewer k-points, on the structure relaxed from parallel spins. With the two compared states relaxed and with the full k-points, this state lies 7.1 meV per V below parallel spins. The list leaves out further states, from +0.1 up. In the list, the state at 0 is a metal.", "Without a U, the gap in r²SCAN of a compound with moments on an open d shell can be several times too narrow."]}}